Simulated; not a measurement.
{"formula": "Ba2SnGe2", "space_group": "Cmmm", "property": "optical response and colour of a metal", "method": {"name": "r²SCAN", "program": "dft", "known_error": "In our tests on 21 metals, its reflectance near 633 nm missed the measured one by 4 percentage points in the median, but by 19 to 28 in copper, TiN and AuAl₂, and in an earlier test by 38 in VN."}, "notes": ["The spectrum is that of independent particles, without local fields or spin–orbit coupling. The free electrons' damping isn't calculated, but taken as 0.1 eV. The transitions between bands are smeared by 0.1 eV, and their lifetimes, which would smooth peaks and dips, are left out.", "A reflectance is a flat surface's at normal incidence, and the colour is that of its mirror reflection in daylight. They and ε are means over polarisations. The film is free-standing and has that mean ε, and the sunlight is AM1.5G. The sphere is far smaller than the wavelength, and a value for a range is a mean over photon energy. The dip is the lowest clear local minimum from 390 to 750 nm, and its place is only rough.", "The lowest plasmon is taken as the first energy at which ε₁ rises through zero with an ε₂ under 2, or under 5 if that zero is sharp. The strongest peak of energy loss can lie far higher. Over 8 eV ε₁ often grazes zero, so the plasmon can be many eV wide, and another zero could have counted. Its energy hasn't been tested against measurement."], "structure": {"cell": {"a": 4.146, "b": 15.271, "c": 4.989}, "sites": [["Ba", "4i", 0, 0.1255, 0], ["Sn", "2c", 0.5, 0, 0.5], ["Ge", "4j", 0, 0.2981, 0.5]], "relaxed_in": "r²SCAN", "starting_structure": "a calculated one from the Alexandria database"}, "values": {"unscreened_plasma_energy_of_free_electrons_eV": 3.58, "least_unscreened_plasma_energy_over_polarisations_eV": 3.1, "polarisation_of_plasmon_and_onset": "along a", "lowest_plasmon_eV": 11.23, "interband_onset_eV": null, "reflectance_percent": {"450 nm": 40, "550 nm": 41, "633 nm": 39, "650 nm": 39}, "permittivity_at_633_nm": {"ε1": 2.1, "ε2": 12}, "dip_in_reflectance": {"wavelength_nm": 650, "reflectance_percent": 39}, "interband_ε2": {"0.5 eV": 24, "0.75 eV": 30, "1 eV": 19, "1.25 eV": 19, "1.5 eV": 15, "2 eV": 12, "3 eV": 11, "5 eV": 6.3}, "colour_CIELAB": {"L*": 70, "a*": -1, "b*": 0, "C*": 1}, "sunlight_absorbed_by_an_opaque_piece_percent": 52, "daylight_through_a_10_nm_film_percent": 37, "width_of_hyperbolic_range_eV": 0.0, "absorption_of_a_small_sphere_in_water_um2_per_um3": {"400 to 700 nm": 16, "700 to 1350 nm": 9.6}, "mean_interband_ε2_from_800_to_2500_nm": 22}, "ground_state": {"method": "r²SCAN", "program": "dft", "energy_above_hull_meV_per_atom": 69, "magnetic_order": "none"}, "notes_on_the_results": {"notes": ["The free electrons' plasma energy is 3.58 eV (4.3 along a, 3.3 along b and 3.1 along c). The plasmon is given for light polarised along a, where the crystal conducts best. That polarisation's ε₁ first rises through zero at 1.63 eV, but with an ε₂ of 10 that is too damped to count as a plasmon. The lowest zero that is sharp, or has little loss, is the plasmon at 11.23 eV.", "Up to 8 eV, the mean ε₂ of the transitions between bands has local peaks of 33 at 0.7 eV and 13 at 3.2 eV. For light polarised along a, the ε₂ of the transitions between bands is already over 1 at 0.3 eV, the lowest energy that is looked at, so no onset is given. A clear window, in which it stays under 1 just above the plasmon, is looked for only where the plasmon lies under 5 eV.", "At 633 nm, by axis, ε is 6.0 + 11i along a, −2.5 + 19i along b and 2.9 + 5.1i along c. Depending on the polarisation, it reflects 38% along a, 55% along b and 24% along c, a contrast of 31 points.", "The absorption of a small sphere of it in water has no strong, clear peak between 0.5 and 5 eV, but rises to 76 μm² per μm³ by 5 eV. The sphere's plasmon needs ε₁ near −3.5 and a small ε₂.", "From 1.43 eV to 5.56 eV, ε₁ is negative for one polarisation and positive for another, and that is the widest of several such stretches. But to count as hyperbolic it has to be larger in size than ε₂ in both, and no such range is 0.05 eV wide. Within that stretch it comes nearest at 3.43 eV, where ε is −3.8 + 12i along a, −6.2 + 11i along b and 5.0 + 9.1i along c."]}, "run_times": {"this_property": ["r²SCAN single point with independent-particle optics (5 atoms, 450 k-points, 225-point k-mesh for the optics, 85 bands, k·p interpolation between the k-points): 48 s on 4 vCPUs (AMD EPYC)."]}}